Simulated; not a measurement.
{"formula": "KTbS2", "space_group": "R-3m", "property": "point defect", "of": {"defect": "Mg on Tb's site"}, "method": {"name": "r²SCAN+rVV10 supercell at one k-point, searched from several starting structures in PBEsol, corrected for its size, and set against HSE06's band edges", "program": "VASP 6.6.1, with our DFT code for the band edges and the permittivity, and pydefect 0.10.1 for the correction", "known_error": "Twenty-four acceptors' levels were 0.26 eV from measured ones on average, and mostly too deep, and localised holes were up to 0.8 eV too deep; formation energies were 0.5 eV off for Schottky and Frenkel pairs, nearly all in halides, and a like calculation of neutral oxygen vacancies was 0.8 eV off."}, "notes": ["Charges from +1 to −1 were calculated, in a supercell of 48 atoms whose images lie 11.1 Å apart. There, at one mean-value k-point, away from Γ, VASP relaxed nine defect structures with PBEsol, and then, with r²SCAN+rVV10, the best at each charge that the defect held. A relaxation stops, often at its first step in the second functional, once it is predicted to gain under 4 meV more in the first or 8 meV in the second, and that gain is counted. One that runs out of steps may have up to 50 meV left. The size correction (after Kumagai and Oba) uses a static permittivity of 7.0 to 13.4 by axis.", "The remaining notes are on the crystal's structure and ground state.", "Tb is calculated as trivalent, with its 4f electrons held in the core, so their moment and levels are left out. Its PAW file is pslibrary's, regenerated with an added f projector that was set by agreement with VASP.", "The gap in r²SCAN+rVV10 is usually too narrow, but the 4f levels that are left out, above all Pr's and Tb's, can really lie inside a wide gap, and make the real one narrower still."], "caution": "Some of these results are doubtful; see the notes after them.", "structure": {"cell": {"a": 4.037, "c": 21.801}, "sites": [["K", "3a", 0, 0, 0], ["Tb", "3b", 0, 0, 0.5], ["S", "6c", 0, 0, 0.2351]], "relaxed_in": "r²SCAN+rVV10", "starting_structure": "a measured one from the Crystallography Open Database"}, "values": {"host_band_gap_eV": 3.2, "stable_charges": [1, 0, -1], "transition_levels": [{"charges": "+1/0", "above_valence_band_eV": null, "below_conduction_band_eV": null}, {"charges": "0/-1", "above_valence_band_eV": 0.63, "below_conduction_band_eV": 2.57, "kind": "hole localised at the defect"}], "formation_energy_with_fermi_level_at_valence_band_top_eV": {"+1": 0.86, "0": 1.21, "-1": 1.84}, "formation_energy_with_fermi_level_in_mid_gap_eV": 0.24, "growth_for_these_energies": {"favours_the_defect": "most", "chemical_potentials_from_elements_at_0_K_eV": {"Mg": -3.08, "Tb": -6.22}, "in_equilibrium_with": ["solid K₂S₃ from the Materials Project", "solid MgS from the Materials Project", "solid K₂MgS₂ (structure by analogy)"]}, "unpaired_electrons_outside_4f_shells": {"+1": 0, "0": 1, "-1": 0}, "capture_of_a_carrier": {"charge_before": 0, "captures": "electron", "zero_phonon_line_eV": 2.57, "relaxation_energy_eV": 0.89, "mean_phonon_energy_meV": 26, "huang_rhys_factor": 34.8, "classical_barrier_to_nonradiative_capture_eV": 0.79, "emission_peak_if_radiative_eV": 1.68, "emission_width_at_300_K_eV": 0.52}}, "ground_state": {"method": "r²SCAN+rVV10", "program": "our DFT code", "energy_above_hull_meV_per_atom": 0, "magnetic_order_without_4f_moments": "none"}, "notes_on_the_results": {"notes": ["Aligned by the mean electrostatic potential, HSE06's valence-band top lies 0.36 eV below r²SCAN+rVV10's, and its conduction-band bottom 0.22 eV above r²SCAN+rVV10's, whose gap is 2.62 eV with the supercell's settings. The 4f electrons of Tb are held in the core, so any band edge, level or trapping that they would bring is left out. Unless it is said below, a deep level stays put while those edges move, so its depth changes by that edge's shift.", "The level (+1/0) isn't settled, since if the localised hole comes out too deep, it comes out too near the valence band. The crossing (+1/−1) doesn't depend on that, and lies 0.49 eV above the valence-band top. At the level (0/−1) the hole is localised on a pair of S that were 3.73 Å apart. Its energy is taken from the orbital that it empties, in the distorted cell with that orbital filled, since r²SCAN would spread it out, and moves with the valence-band top from r²SCAN to HSE06.", "At a charge of −1, it has 6 S at 2.71 to 2.74 Å, where Tb had 6 S at 2.77 Å. At a charge of +1, it has 6 S at 2.47 to 2.80 Å, where Tb had 6 S at 2.77 Å, and lies 0.5 Å off the site, and 2 S atoms have moved 0.8 Å towards the defect's site, and two S have formed a bond of 2.14 Å. At a charge of 0 the defect has the localised hole. It is shared by two S, which close from 3.73 to 3.21 Å and hold 40% and 36% of its orbital.", "At a charge of 0 the defect can capture an electron from the conduction-band bottom, which frees 2.57 eV. The atoms then move, by 4.0 amu^½ Å in mass-weighted distance, and give 0.89 eV to phonons, so the emission peaks at 1.68 eV. Of that relaxation, 0.23 eV is the correction for the cell's size, mostly for the ions' polarisation beyond it. The motion and its forces are only those within the cell. By the forces that set off that motion, the phonons' mean energy is 26 meV, and so the Huang–Rhys factor is 35. That makes the band 0.36 eV wide at half its height in the cold, and 0.52 eV at 300 K. The two states' parabolas cross 0.79 eV up, which is the classical barrier to capture without light. Any error in HSE06's gap passes into these energies. Stiff modes rule the phonons' mean energy, so the Huang–Rhys factor is a lower bound. In our tests in GaN, this method's emission peaks were 0.15 to 0.9 eV too low.", "These numbers aren't settled, and are only for information. Counted from the valence-band top, the runs put the level (+1/0) at 0.35 eV.", "With the Fermi level less than 1.35 eV below the conduction-band bottom its energy is below zero, so it would form until it had pushed the Fermi level back.", "The charge 0 is stable by only 0.14 eV, which is within this method's error, so it may not be stable at all. This Mg has no valence electron left to give once the defect's charge is −1, so at +1 the further holes are on the host's atoms. Only the nearest neighbours are listed, so longer bonds may be left out. HSE06 often makes so wide a gap too narrow, by a few tenths of an eV or, in the widest, by over 2 eV, so levels may lie further from one edge or both than is given, and one just inside the true gap may be missed. The edges' error also passes into the formation energies of charged states, and of those with a shallow or localised carrier."]}, "run_times": {"this_property": ["Our DFT code, r²SCAN single point, 2 runs (4 atoms): 6 s (108 k-points) and 8 s (400 k-points) on 4 vCPUs (AMD EPYC).", "Our DFT code, r²SCAN single point with band energies, 3 runs (4 atoms): from 5 s (108 k-points, bands at 8 k-points) to 7 s (196 k-points, bands at 4 k-points) on 4 vCPUs (AMD EPYC), summing to 19 s.", "Our DFT code, HSE06 single point (4 atoms, 108 k-points): 12 s on 16 vCPUs (AMD EPYC).", "Our DFT code, r²SCAN DFPT Γ-point phonons, permittivity and Born charges with their ground state (4 atoms, 108 k-points, 256-point k-mesh for the field's response in a reduced basis, 400-point k-mesh for the sum of the electric susceptibility): 2.7 min on 4 vCPUs (AMD EPYC).", "pydefect, finite-size charge corrections, 12 runs: 2 to 3 s each on 4 vCPUs (AMD EPYC), summing to 27 s.", "Its runs, timed or not, include those on the perfect crystal, and any on an element, but not those behind its hull of competing phases."]}}